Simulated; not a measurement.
{"material": "amorphous Si₀.₇Hf₀.₃O₁.₂₂N₀.₅₂ on Si", "family": "amorphous insulators on silicon, germanium and other cubic channels", "design": {"channel": "Si", "host": "Si", "guest": "Hf", "share": 0.3, "nitrogen": 0.3}, "what": "one periodic stack of amorphous Si₀.₇Hf₀.₃O₁.₂₂N₀.₅₂ and Si(001), with two interfaces", "formula": "Hf14N28O68Si121", "method": "A stack is periodic, with two abrupt interfaces on Si(001), and has no native oxide, interlayer, hydrogen or fixed charge. The insulator has just enough extra anions to take the electrons of the faces' cut bonds. The insulator was melted and quenched between the faces by the learned potential PET-MAD, with every mass set to 25 u, under restraints that keep the channel whole, its back bonds free of anions, the anions apart and the film unpolarised. Then r²SCAN relaxed it for up to about eight steps at one k-point, with the channel's inner planes held, and lined up the two sides by the potentials at their atoms. The insulator's edges are medians over 6 cells of the glass alone, which PET-MAD quenched and r²SCAN relaxed. They are from PBE0 with 1/ε∞ of exact exchange, in one snapshot of PET-MAD's zero-point and 300 K vibrations. The channel's edges are HSE06's at r²SCAN's lattice, with the valence edge raised as spin–orbit coupling raises r²SCAN's. The code is our DFT code, but for the channel's lattice and spin–orbit shift and the glass's ε∞, which are VASP's.", "check_against_measurements": {"summary": "This method failed its check, against internal photoemission from one group on 12 channels and photoemission from seven groups on silicon. Between channels, a change in the insulator's conduction edge over the channel's valence edge was 0.68 eV off (root mean square), where 0.5 was allowed and predicting no change gives 0.70. A change of insulator was 0.69 eV off for electrons, against 0.64, and 0.87 for holes, against 0.92. Without silica, both were about twice as far off as predicting no change. Against internal photoemission, the conduction edges of insulators other than silica lay 0.5 eV too low on silicon, on average, and 0.5 eV too high on germanium. Barriers for holes were 0.7 eV too high on average, and Al₂O₃'s and HfO₂'s on silicon 0.9 to 2.3 eV too high. Nine of the alloy channels weren't compared, SiGe among them. The channel's gap, which the barrier for electrons subtracts, is unchecked, as are the density, the permittivity and the bonds.", "properties": {}}, "caveats": ["The potential feels no long-range field, and it sets where the ions near the interface end up, and so the interface's dipole. Melting eight pairs again in r²SCAN moved their mean barriers by up to 0.7 eV, and the standard errors leave that out.", "A stack has a gap if r²SCAN gives it over 0.3 eV at its one k-point. The others are averaged in, and the mean is unsound if they are the majority.", "By our own rule, a cell is partly crystallised if its cations' strongest Bragg peak is over half a perfect crystal's. Glassy ones have 0.15 to 0.4 of it, and some lie between.", "The hybrid's gaps of these glasses can miss those of real films by about 2 eV either way. Silica's is 9.9 eV against a measured 8.9 (Afanas'ev and Stesmans, 2000)."], "against_photoemission": "This very pair wasn't compared. In the check's Si₀.₅₇Hf₀.₄₃O₁.₂₆N₀.₄₉ on Si, the insulator's conduction edge over the channel's valence edge is 0.38 eV above one group's measured value, and the barrier for holes is 0.60 eV above one group's measured value. Nitrogen moves the valence edge, and this design may miss by another amount.", "this_stack": {"electron_barrier_ev": 3.033, "hole_barrier_ev": 2.075, "r2scan_gap_at_one_k_point_ev": 0.171}, "mean_of_all_stacks": {"electron_barrier_ev": 1.901, "hole_barrier_ev": 3.204, "percent_with_a_gap": 60.0}, "partly_crystallised": false, "strongest_bragg_peak_of_the_cations": 0.245, "mean_atom_of_the_channel_faces": {"bonds_to_insulator_anions": 2.0, "bonds_to_insulator_cations": 0.125, "bonds_along_the_face": 0.0, "share_with_under_four_bonds": 0.062}, "largest_force_left_ev_angstrom": 0.661, "quench_ps": 13.8, "structure_from_learned_potential": {"lattice_angstrom": [[10.88, 0.0, 0.0], [0.0, 10.88, 0.0], [0.0, 0.0, 32.17]], "sites_fractional": [["Si", 0.9546, 0.9771, 0.4337], ["Si", 0.2673, 0.2659, 0.4111], ["Si", 0.0441, 0.5242, 0.4276], ["Si", 0.2328, 0.7512, 0.4287], ["Si", 0.5281, 0.0569, 0.422], ["Si", 0.7448, 0.2337, 0.4147], ["Si", 0.4793, 0.4716, 0.4242], ["Si", 0.7678, 0.7682, 0.4266], ["Si", 0.1199, 0.3813, 0.3771], ["Si", 0.3813, 0.1259, 0.3728], ["Si", 0.1122, 0.8792, 0.3861], ["Si", 0.3764, 0.6343, 0.3861], ["Si", 0.6294, 0.3814, 0.3795], ["Si", 0.874, 0.1067, 0.3774], ["Si", 0.62, 0.8799, 0.3858], ["Si", 0.8836, 0.6264, 0.3858], ["Si", 0.9969, 0.2456, 0.3381], ["Si", 0.2436, 0.9948, 0.3393], ["Si", 0.0005, 0.7515, 0.3401], ["Si", 0.2553, 0.507, 0.3391], ["Si", 0.5064, 0.2578, 0.3356], ["Si", 0.7426, 0.9917, 0.3375], ["Si", 0.5012, 0.7519, 0.3411], ["Si", 0.7567, 0.507, 0.3399], ["Si", 0.125, 0.125, 0.2959], ["Si", 0.375, 0.375, 0.2959], ["Si", 0.125, 0.625, 0.2959], ["Si", 0.375, 0.875, 0.2959], ["Si", 0.625, 0.125, 0.2959], ["Si", 0.875, 0.375, 0.2959], ["Si", 0.625, 0.625, 0.2959], ["Si", 0.875, 0.875, 0.2959], ["Si", 0.0, 0.0, 0.2536], ["Si", 0.25, 0.25, 0.2536], ["Si", 0.0, 0.5, 0.2536], ["Si", 0.25, 0.75, 0.2536], ["Si", 0.5, 0.0, 0.2536], ["Si", 0.75, 0.25, 0.2536], ["Si", 0.5, 0.5, 0.2536], ["Si", 0.75, 0.75, 0.2536], ["Si", 0.125, 0.375, 0.2114], ["Si", 0.375, 0.125, 0.2114], ["Si", 0.125, 0.875, 0.2114], ["Si", 0.375, 0.625, 0.2114], ["Si", 0.625, 0.375, 0.2114], ["Si", 0.875, 0.125, 0.2114], ["Si", 0.625, 0.875, 0.2114], ["Si", 0.875, 0.625, 0.2114], ["Si", 0.0, 0.25, 0.1691], ["Si", 0.25, 0.0, 0.1691], ["Si", 0.0, 0.75, 0.1691], ["Si", 0.25, 0.5, 0.1691], ["Si", 0.5, 0.25, 0.1691], ["Si", 0.75, 0.0, 0.1691], ["Si", 0.5, 0.75, 0.1691], ["Si", 0.75, 0.5, 0.1691], ["Si", 0.125, 0.125, 0.1268], ["Si", 0.375, 0.375, 0.1268], ["Si", 0.125, 0.625, 0.1268], ["Si", 0.375, 0.875, 0.1268], ["Si", 0.625, 0.125, 0.1268], ["Si", 0.875, 0.375, 0.1268], ["Si", 0.625, 0.625, 0.1268], ["Si", 0.875, 0.875, 0.1268], ["Si", 0.9966, 0.0036, 0.0848], ["Si", 0.252, 0.2488, 0.0814], ["Si", 0.9982, 0.5024, 0.0852], ["Si", 0.2544, 0.7492, 0.0878], ["Si", 0.4911, 0.0101, 0.0859], ["Si", 0.7453, 0.2516, 0.0812], ["Si", 0.5065, 0.4925, 0.0818], ["Si", 0.7484, 0.7506, 0.0843], ["Si", 0.1201, 0.3772, 0.0424], ["Si", 0.3803, 0.1258, 0.0352], ["Si", 0.1287, 0.8741, 0.048], ["Si", 0.387, 0.6358, 0.0462], ["Si", 0.6258, 0.3715, 0.0311], ["Si", 0.8712, 0.1219, 0.0401], ["Si", 0.6093, 0.8772, 0.0484], ["Si", 0.8784, 0.6293, 0.0411], ["Si", 0.965, 0.283, 0.0003], ["Si", 0.2616, 0.9719, 0.0024], ["Si", 0.0443, 0.7233, 0.0046], ["Si", 0.2487, 0.5215, 0.0093], ["Si", 0.5402, 0.1957, 0.984], ["Si", 0.7368, 0.9814, 0.0043], ["Si", 0.472, 0.7879, 0.9995], ["Si", 0.7713, 0.5035, 0.9941], ["O", 0.7426, 0.1042, 0.8919], ["N", 0.914, 0.7772, 0.6756], ["O", 0.6886, 0.3718, 0.5613], ["N", 0.3443, 0.8583, 0.9792], ["O", 0.8849, 0.7075, 0.5324], ["O", 0.5699, 0.7594, 0.9625], ["N", 0.5128, 0.19, 0.9266], ["O", 0.6059, 0.2746, 0.8513], ["O", 0.1777, 0.8864, 0.8142], ["O", 0.8479, 0.3025, 0.4441], ["N", 0.9472, 0.4983, 0.808], ["Si", 0.3154, 0.1218, 0.7068], ["Si", 0.2808, 0.7061, 0.697], ["N", 0.4062, 0.7692, 0.6692], ["O", 0.8816, 0.3506, 0.6058], ["Si", 0.4189, 0.7416, 0.6196], ["O", 0.1926, 0.4276, 0.7779], ["Si", 0.4505, 0.1246, 0.7936], ["O", 0.2878, 0.7662, 0.7434], ["Si", 0.7942, 0.7879, 0.5029], ["N", 0.6458, 0.0764, 0.9739], ["N", 0.9117, 0.4659, 0.6668], ["N", 0.7796, 0.5059, 0.8664], ["N", 0.143, 0.1732, 0.8944], ["O", 0.1686, 0.1098, 0.7141], ["Si", 0.0883, 0.3128, 0.9138], ["O", 0.505, 0.4739, 0.4747], ["Hf", 0.6635, 0.0783, 0.6223], ["N", 0.3646, 0.2683, 0.701], ["O", 0.301, 0.6945, 0.5956], ["O", 0.6556, 0.4745, 0.7921], ["O", 0.2818, 0.4813, 0.5048], ["Si", 0.0732, 0.096, 0.9346], ["Hf", 0.3213, 0.1306, 0.8865], ["O", 0.8002, 0.0273, 0.7907], ["O", 0.2815, 0.8432, 0.4645], ["O", 0.9661, 0.9971, 0.9238], ["O", 0.2241, 0.2077, 0.4571], ["O", 0.1509, 0.6245, 0.9887], ["O", 0.0695, 0.5969, 0.7431], ["Si", 0.6758, 0.543, 0.9027], ["Hf", 0.342, 0.4371, 0.7427], ["N", 0.1135, 0.6172, 0.5421], ["O", 0.5406, 0.2696, 0.6159], ["O", 0.3214, 0.6618, 0.9082], ["O", 0.8639, 0.2765, 0.8338], ["O", 0.4089, 0.5805, 0.7769], ["O", 0.429, 0.06, 0.4601], ["O", 0.4102, 0.0635, 0.7473], ["Si", 0.6005, 0.3539, 0.7711], ["O", 0.7026, 0.858, 0.5345], ["Si", 0.337, 0.1469, 0.4863], ["Si", 0.5647, 0.8598, 0.5565], ["O", 0.7168, 0.7005, 0.4698], ["N", 0.704, 0.909, 0.7165], ["O", 0.3551, 0.4696, 0.978], ["Hf", 0.7351, 0.1541, 0.8318], ["N", 0.4508, 0.8455, 0.5248], ["O", 0.7726, 0.1481, 0.5802], ["Hf", 0.8391, 0.8672, 0.7675], ["O", 0.6814, 0.7077, 0.6666], ["Si", 0.7665, 0.8349, 0.6746], ["Si", 0.9778, 0.6512, 0.5679], ["Si", 0.5259, 0.3144, 0.8902], ["O", 0.9618, 0.7911, 0.8062], ["O", 0.6234, 0.6873, 0.8905], ["Si", 0.0914, 0.7736, 0.8307], ["Si", 0.888, 0.3062, 0.6605], ["Hf", 0.7794, 0.5977, 0.8085], ["O", 0.1514, 0.6401, 0.8182], ["O", 0.8131, 0.6689, 0.7489], ["O", 0.1515, 0.7429, 0.6747], ["O", 0.2986, 0.5572, 0.6991], ["O", 0.9056, 0.2806, 0.5303], ["Si", 0.5648, 0.3949, 0.589], ["Si", 0.3064, 0.9258, 0.8359], ["Si", 0.0394, 0.0777, 0.6901], ["Si", 0.8944, 0.5085, 0.6152], ["N", 0.9263, 0.0315, 0.7213], ["O", 0.7135, 0.783, 0.8127], ["Hf", 0.579, 0.8298, 0.8519], ["N", 0.3364, 0.0829, 0.8258], ["O", 0.2045, 0.8504, 0.541], ["Si", 0.0453, 0.8227, 0.6498], ["Hf", 0.5402, 0.2798, 0.6797], ["O", 0.4017, 0.266, 0.507], ["Hf", 0.2265, 0.8055, 0.9231], ["N", 0.0244, 0.2308, 0.9554], ["O", 0.0299, 0.7922, 0.9581], ["O", 0.821, 0.7894, 0.9061], ["N", 0.1473, 0.6321, 0.4494], ["N", 0.8619, 0.8661, 0.4579], ["O", 0.2793, 0.0464, 0.5164], ["Si", 0.6266, 0.0718, 0.9207], ["Si", 0.6451, 0.6369, 0.624], ["O", 0.581, 0.0938, 0.6836], ["Si", 0.4024, 0.7294, 0.7758], ["O", 0.5574, 0.9827, 0.5864], ["O", 0.1745, 0.0189, 0.9623], ["O", 0.7554, 0.9302, 0.6359], ["O", 0.8696, 0.3912, 0.9845], ["Si", 0.1499, 0.5466, 0.4964], ["N", 0.5552, 0.735, 0.5951], ["N", 0.7939, 0.863, 0.9742], ["N", 0.6447, 0.1421, 0.4366], ["O", 0.0672, 0.9706, 0.6538], ["O", 0.5525, 0.4063, 0.7255], ["O", 0.4625, 0.4408, 0.5566], ["Si", 0.317, 0.8975, 0.5114], ["Hf", 0.759, 0.1014, 0.7243], ["Si", 0.7106, 0.7471, 0.9432], ["O", 0.7726, 0.5917, 0.6033], ["O", 0.3677, 0.3711, 0.4228], ["O", 0.377, 0.3222, 0.8792], ["O", 0.6966, 0.2402, 0.766], ["N", 0.0499, 0.7614, 0.5998], ["N", 0.7401, 0.5892, 0.9505], ["N", 0.4119, 0.8121, 0.8223], ["Hf", 0.9876, 0.2629, 0.4779], ["O", 0.0903, 0.7819, 0.8808], ["Hf", 0.9314, 0.6145, 0.7076], ["O", 0.5725, 0.9491, 0.8984], ["Si", 0.4129, 0.415, 0.5097], ["N", 0.55, 0.4542, 0.9101], ["Si", 0.8973, 0.4124, 0.8502], ["Hf", 0.3533, 0.4884, 0.9174], ["Si", 0.9099, 0.8662, 0.9377], ["Si", 0.09, 0.5335, 0.7888], ["O", 0.1905, 0.4118, 0.9244], ["O", 0.4674, 0.279, 0.7844], ["Si", 0.8072, 0.2823, 0.5663], ["O", 0.5735, 0.0563, 0.8095], ["N", 0.7557, 0.2384, 0.6742], ["O", 0.9923, 0.3916, 0.8876], ["O", 0.0032, 0.2121, 0.6659], ["Hf", 0.4959, 0.9172, 0.7074], ["O", 0.5732, 0.5006, 0.6267], ["N", 0.3006, 0.9408, 0.889], ["O", 0.5151, 0.7923, 0.7505], ["N", 0.0456, 0.4454, 0.475], ["O", 0.3583, 0.0121, 0.6764], ["Si", 0.1788, 0.7361, 0.5698], ["O", 0.0016, 0.0817, 0.4656]]}, "structure_after_r2scan": {"lattice_angstrom": [[10.88, 0.0, 0.0], [0.0, 10.88, 0.0], [0.0, 0.0, 32.17]], "sites_fractional": [["Si", 0.9565, 0.9816, 0.4332], ["Si", 0.2664, 0.2691, 0.4126], ["Si", 0.0432, 0.5286, 0.4283], ["Si", 0.2336, 0.7552, 0.4293], ["Si", 0.5262, 0.0594, 0.4218], ["Si", 0.7485, 0.2344, 0.4148], ["Si", 0.4807, 0.4721, 0.425], ["Si", 0.7671, 0.7716, 0.4262], ["Si", 0.1187, 0.3842, 0.3782], ["Si", 0.3767, 0.1275, 0.3733], ["Si", 0.1123, 0.8811, 0.3855], ["Si", 0.3767, 0.6353, 0.3864], ["Si", 0.6294, 0.3827, 0.3793], ["Si", 0.8777, 0.1056, 0.376], ["Si", 0.6187, 0.881, 0.386], ["Si", 0.8824, 0.6283, 0.3862], ["Si", 0.9985, 0.2473, 0.3383], ["Si", 0.2434, 0.9951, 0.339], ["Si", 0.0005, 0.7517, 0.3402], ["Si", 0.2561, 0.5071, 0.3396], ["Si", 0.5057, 0.2567, 0.3365], ["Si", 0.7422, 0.9915, 0.3379], ["Si", 0.501, 0.7523, 0.341], ["Si", 0.7576, 0.5074, 0.3398], ["Si", 0.125, 0.125, 0.2959], ["Si", 0.375, 0.375, 0.2959], ["Si", 0.125, 0.625, 0.2959], ["Si", 0.375, 0.875, 0.2959], ["Si", 0.625, 0.125, 0.2959], ["Si", 0.875, 0.375, 0.2959], ["Si", 0.625, 0.625, 0.2959], ["Si", 0.875, 0.875, 0.2959], ["Si", 0.0, 0.0, 0.2536], ["Si", 0.25, 0.25, 0.2536], ["Si", 0.0, 0.5, 0.2536], ["Si", 0.25, 0.75, 0.2536], ["Si", 0.5, 0.0, 0.2536], ["Si", 0.75, 0.25, 0.2536], ["Si", 0.5, 0.5, 0.2536], ["Si", 0.75, 0.75, 0.2536], ["Si", 0.125, 0.375, 0.2114], ["Si", 0.375, 0.125, 0.2114], ["Si", 0.125, 0.875, 0.2114], ["Si", 0.375, 0.625, 0.2114], ["Si", 0.625, 0.375, 0.2114], ["Si", 0.875, 0.125, 0.2114], ["Si", 0.625, 0.875, 0.2114], ["Si", 0.875, 0.625, 0.2114], ["Si", 0.0, 0.25, 0.1691], ["Si", 0.25, 0.0, 0.1691], ["Si", 0.0, 0.75, 0.1691], ["Si", 0.25, 0.5, 0.1691], ["Si", 0.5, 0.25, 0.1691], ["Si", 0.75, 0.0, 0.1691], ["Si", 0.5, 0.75, 0.1691], ["Si", 0.75, 0.5, 0.1691], ["Si", 0.125, 0.125, 0.1268], ["Si", 0.375, 0.375, 0.1268], ["Si", 0.125, 0.625, 0.1268], ["Si", 0.375, 0.875, 0.1268], ["Si", 0.625, 0.125, 0.1268], ["Si", 0.875, 0.375, 0.1268], ["Si", 0.625, 0.625, 0.1268], ["Si", 0.875, 0.875, 0.1268], ["Si", 0.9995, 0.0007, 0.0849], ["Si", 0.2545, 0.2458, 0.0811], ["Si", 0.0026, 0.4973, 0.085], ["Si", 0.256, 0.7483, 0.0876], ["Si", 0.4927, 0.0066, 0.0855], ["Si", 0.7473, 0.2485, 0.0815], ["Si", 0.5077, 0.4902, 0.082], ["Si", 0.7502, 0.748, 0.0845], ["Si", 0.1247, 0.3726, 0.0411], ["Si", 0.3791, 0.1176, 0.0337], ["Si", 0.1286, 0.8703, 0.0471], ["Si", 0.3895, 0.6339, 0.0461], ["Si", 0.6236, 0.3625, 0.0315], ["Si", 0.8755, 0.1193, 0.0403], ["Si", 0.6106, 0.8732, 0.0478], ["Si", 0.8805, 0.6241, 0.042], ["Si", 0.9711, 0.2762, 0.999], ["Si", 0.2619, 0.962, 0.0005], ["Si", 0.0453, 0.7175, 0.0044], ["Si", 0.2522, 0.5198, 0.009], ["Si", 0.541, 0.1806, 0.9833], ["Si", 0.742, 0.9791, 0.0058], ["Si", 0.4739, 0.7815, 0.9982], ["Si", 0.7726, 0.4902, 0.9979], ["O", 0.7311, 0.0785, 0.8877], ["N", 0.9145, 0.7851, 0.6755], ["O", 0.6824, 0.3759, 0.5582], ["N", 0.3463, 0.8496, 0.9772], ["O", 0.8921, 0.7144, 0.5294], ["O", 0.5747, 0.7545, 0.9601], ["N", 0.5072, 0.1689, 0.9263], ["O", 0.5984, 0.2588, 0.8518], ["O", 0.1516, 0.8943, 0.8139], ["O", 0.854, 0.3023, 0.4425], ["N", 0.9278, 0.4947, 0.8078], ["Si", 0.3158, 0.1357, 0.6995], ["Si", 0.2803, 0.7195, 0.6936], ["N", 0.4117, 0.779, 0.6688], ["O", 0.8759, 0.3659, 0.6015], ["Si", 0.4213, 0.7558, 0.6189], ["O", 0.1761, 0.4428, 0.7721], ["Si", 0.4426, 0.1274, 0.7887], ["O", 0.2845, 0.7757, 0.7405], ["Si", 0.7959, 0.7941, 0.5021], ["N", 0.6498, 0.0647, 0.9728], ["N", 0.896, 0.4808, 0.6635], ["N", 0.7882, 0.4808, 0.8731], ["N", 0.149, 0.1624, 0.8939], ["O", 0.1686, 0.1286, 0.7021], ["Si", 0.0988, 0.3051, 0.9117], ["O", 0.5093, 0.4745, 0.4752], ["Hf", 0.6606, 0.0892, 0.6226], ["N", 0.3697, 0.2818, 0.6981], ["O", 0.3043, 0.7038, 0.5954], ["O", 0.6318, 0.4737, 0.8008], ["O", 0.2845, 0.4856, 0.5027], ["Si", 0.0732, 0.0885, 0.9331], ["Hf", 0.3263, 0.1197, 0.8848], ["O", 0.8045, 0.0279, 0.7876], ["O", 0.2859, 0.8505, 0.4633], ["O", 0.9632, 0.9894, 0.9236], ["O", 0.225, 0.2127, 0.459], ["O", 0.1534, 0.621, 0.9887], ["O", 0.03, 0.5963, 0.7381], ["Si", 0.6782, 0.5172, 0.9072], ["Hf", 0.3295, 0.4474, 0.7385], ["N", 0.118, 0.6197, 0.5421], ["O", 0.5396, 0.2767, 0.615], ["O", 0.3445, 0.6611, 0.9037], ["O", 0.8662, 0.2614, 0.8371], ["O", 0.4041, 0.5855, 0.7723], ["O", 0.4319, 0.07, 0.4609], ["O", 0.3913, 0.0715, 0.7432], ["Si", 0.592, 0.3583, 0.7725], ["O", 0.707, 0.8642, 0.5343], ["Si", 0.3388, 0.1521, 0.4881], ["Si", 0.5687, 0.8688, 0.5562], ["O", 0.717, 0.7057, 0.4696], ["N", 0.7043, 0.9128, 0.7172], ["O", 0.3618, 0.4779, 0.9773], ["Hf", 0.731, 0.1475, 0.8289], ["N", 0.454, 0.8501, 0.5248], ["O", 0.7724, 0.1564, 0.5809], ["Hf", 0.7652, 0.8518, 0.7795], ["O", 0.6932, 0.7062, 0.6673], ["Si", 0.7692, 0.8466, 0.6746], ["Si", 0.9805, 0.6581, 0.5662], ["Si", 0.5252, 0.2971, 0.892], ["O", 0.9194, 0.7966, 0.8128], ["O", 0.613, 0.6351, 0.8824], ["Si", 0.0622, 0.7807, 0.8292], ["Si", 0.8808, 0.32, 0.6567], ["Hf", 0.7557, 0.5905, 0.8193], ["O", 0.1196, 0.652, 0.8114], ["O", 0.7814, 0.6683, 0.7574], ["O", 0.1589, 0.7703, 0.6713], ["O", 0.2888, 0.5696, 0.6954], ["O", 0.9003, 0.2818, 0.5277], ["Si", 0.564, 0.4013, 0.5884], ["Si", 0.2895, 0.9237, 0.8314], ["Si", 0.037, 0.1015, 0.6794], ["Si", 0.8886, 0.521, 0.6119], ["N", 0.9241, 0.0751, 0.7116], ["O", 0.6622, 0.7781, 0.8242], ["Hf", 0.5195, 0.7854, 0.8656], ["N", 0.3377, 0.0769, 0.8237], ["O", 0.2058, 0.8511, 0.5391], ["Si", 0.0424, 0.8338, 0.6483], ["Hf", 0.5499, 0.2956, 0.6794], ["O", 0.4028, 0.271, 0.5089], ["Hf", 0.2285, 0.7943, 0.9193], ["N", 0.0242, 0.2256, 0.9528], ["O", 0.0309, 0.7832, 0.9574], ["O", 0.8115, 0.7766, 0.9108], ["N", 0.1469, 0.6372, 0.4495], ["N", 0.8607, 0.8721, 0.4561], ["O", 0.2828, 0.0494, 0.5175], ["Si", 0.6215, 0.051, 0.9194], ["Si", 0.6465, 0.645, 0.6236], ["O", 0.5845, 0.1041, 0.6847], ["Si", 0.3973, 0.7341, 0.7721], ["O", 0.5589, 0.9931, 0.5848], ["O", 0.1731, 0.0089, 0.9609], ["O", 0.7479, 0.9365, 0.6355], ["O", 0.8738, 0.3843, 0.9857], ["Si", 0.1515, 0.5503, 0.4964], ["N", 0.5588, 0.746, 0.5956], ["N", 0.8061, 0.8554, 0.9792], ["N", 0.6468, 0.1415, 0.4347], ["O", 0.0561, 0.9831, 0.6467], ["O", 0.556, 0.4175, 0.7268], ["O", 0.4593, 0.4508, 0.5574], ["Si", 0.3201, 0.9008, 0.5114], ["Hf", 0.761, 0.1074, 0.7255], ["Si", 0.7231, 0.7369, 0.9525], ["O", 0.7678, 0.603, 0.5985], ["O", 0.3724, 0.369, 0.4232], ["O", 0.3775, 0.3137, 0.8802], ["O", 0.6997, 0.2562, 0.7676], ["N", 0.0501, 0.7664, 0.5986], ["N", 0.7382, 0.5786, 0.9547], ["N", 0.3876, 0.8037, 0.8197], ["Hf", 0.9918, 0.2663, 0.4778], ["O", 0.0827, 0.777, 0.8799], ["Hf", 0.8851, 0.6242, 0.7077], ["O", 0.558, 0.9274, 0.9012], ["Si", 0.4144, 0.4203, 0.5105], ["N", 0.5548, 0.4269, 0.9174], ["Si", 0.903, 0.3996, 0.8498], ["Hf", 0.361, 0.4807, 0.9169], ["Si", 0.9111, 0.8577, 0.9381], ["Si", 0.0635, 0.5386, 0.7839], ["O", 0.1997, 0.4013, 0.9276], ["O", 0.4591, 0.2821, 0.783], ["Si", 0.8028, 0.2888, 0.5642], ["O", 0.574, 0.0646, 0.7965], ["N", 0.7493, 0.2527, 0.6713], ["O", 0.0216, 0.3865, 0.8798], ["O", 0.0028, 0.2337, 0.6543], ["Hf", 0.4943, 0.9326, 0.7067], ["O", 0.577, 0.5066, 0.6265], ["N", 0.2992, 0.9278, 0.8854], ["O", 0.513, 0.8054, 0.7504], ["N", 0.0468, 0.4492, 0.4752], ["O", 0.3674, 0.026, 0.6703], ["Si", 0.1811, 0.7403, 0.5696], ["O", 0.0053, 0.0846, 0.4649]]}, "definitions": "The barrier for holes is the channel's valence edge less the insulator's, and that for electrons is the insulator's conduction edge less the channel's. By our own rule, the glass's valence edge passes over one filled level for every 20 anions, which in oxides usually puts it 0.2 to 0.7 eV under the highest, and with nitrogen can put it further. Its conduction edge passes over up to as many empty levels that are spread over fewer than ten atoms.", "run_times": ["r²SCAN and HSE06 on the channel's crystal in our DFT code (8 atoms): 26 s on 16 vCPUs (Intel Xeon).", "melt, quench and vibrations of the glass with PET-MAD, 6 runs (118 atoms): 1,035 to 2,835 s each on 4 vCPUs (AMD EPYC, Intel Xeon).", "r²SCAN relaxation of the glass in our DFT code, 6 runs (118 atoms): 209 to 656 s each on 16 vCPUs (AMD EPYC, Intel Xeon).", "levels of the glass in our DFT code, once with HSE06 and twice with dielectric-dependent PBE0, 6 runs (118 atoms): 405 to 1,220 s each on 16 vCPUs (AMD EPYC, Intel Xeon).", "melt and quench of the insulator on the channel with PET-MAD, 10 runs (231 atoms): 681 to 1,693 s each on 16 vCPUs (AMD EPYC, Intel Xeon).", "r²SCAN relaxation of the stack in our DFT code, 10 runs (231 atoms): 125 to 315 s each on 16 vCPUs (AMD EPYC, Intel Xeon)."]}